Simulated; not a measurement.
{"fragment": "N(CH3)2", "formula": "C2H6N", "face": "C54-TiSi₂(111)", "about": "Part of a network of reactions for the thermal atomic layer deposition of TiSi2 on itself. The slab was cut from the crystal at rev-vdW-DF2's lattice (a = 4.805, b = 8.267, c = 8.541 Å), and is 6.9 Å thick, with its lowest 42% of atoms held and Si outermost. In rev-vdW-DF2 it had the lowest surface energy of 26 endings of 9 low-index faces that aren't polar, each in its smallest cell, at chemical potentials midway between those of the film's equilibria with its two neighbouring solids. In rev-vdW-DF2's tests of this slab with Cl, CO and an adatom, a finer k-mesh than the energies' moved an energy of adsorption by up to 0.01 eV (1.1%), a wider cell (where the site was the same) by 0.006 eV (0.5%), and more held layers by 0.04 eV (3.5%), where the percentages are of those energies' mean size. The film is taken to be this form of the crystal, though it may grow in another, or be amorphous.", "method": "Plane-wave PAW DFT. rev-vdW-DF2 made the structures and vibrations, from starts that learned potentials proposed, and r²SCAN+rVV10, optB88-vdW and RPBE are single points on those structures. optB88-vdW is close kin to rev-vdW-DF2, so their agreement shows little, and RPBE has no dispersion, so it binds large fragments too weakly. A star marks what is adsorbed. Each fragment is alone in its cell on a clean face, where a film that grows is crowded and rough. Energies are electronic, with no zero-point energy unless they say so. The slab is Ti24Si48, with its lowest 30 atoms held, in a cell of 1.36 nm² by 22.5 Å, with a dipole correction. Its k-mesh is 2×2 shifted for structures and 3×3 for energies, which are extrapolated from a Gaussian smearing of 0.2 eV. Each energy had a search for lower electronic states. rev-vdW-DF2's also tested for a magnet, and the other methods have spin only where it found one. Free molecules and solids were relaxed in rev-vdW-DF2 too, in cells and meshes of their own, and each method has one cutoff for them and the slab. Atoms count as bonded within 1.22 times the sum of their covalent radii plus 0.1 Å, and hollows of different stacking aren't told apart. Wavenumbers are with the slab held still, so by the reduced mass the stretch of a bond to one of its atoms is too low, by up to about half where that atom is much the lighter.", "search": "The learned potential PET-MAD relaxed 112 starts, which were made by docking it at random sites. It then tried 64 changes to the lowest. Another learned potential relaxed 144 more starts. DFT relaxed 4 of the proposed structures.", "known_errors": ["Against 9 binding energies of H, O and small molecules on Ru, Rh and Ir, derived from measurements, the mean absolute error was 0.33 eV (29% of the mean size) in rev-vdW-DF2, 0.49 (43%) in r²SCAN+rVV10, 0.33 (29%) in optB88-vdW and 0.29 (25%) in RPBE. In rev-vdW-DF2, all of them were too strong. RPBE's error is mostly that of NH₃ and two alkanes, which it binds too weakly or not at all. In rev-vdW-DF2, 7 differences between them of over 0.2 eV (0.61 on average) were 25% off, and 100% had the right sign. So rev-vdW-DF2 missed our pass mark (0.2 eV and 25%, with differences under 50% off and 85% right in sign). Trends between faces are barely tested. No measured case had a halogen, a precursor or a large ligand, or was on Mo or a compound.", "A random 75 early fragments were searched again, about three times as hard and from another seed. In rev-vdW-DF2 that found a state over 0.1 eV lower (3% of a mean formation energy) in 6 of them, by at most 0.8 eV. The larger ones among them had had about 50 to 65 starts on PET-MAD, where later ones have 112."], "first_starts_that_became_something_else_on_PET-MAD": {"CH3NCH2* + H*": 2}, "formation_energy_eV": {"reaction": "2 CH4(g) + NH3(g) → N(CH3)2* + 2.5 H2(g)", "rev-vdW-DF2": 0.96, "r²SCAN+rVV10": 1.14, "optB88-vdW": 0.92, "RPBE": 2.11, "range": "1.19 eV, 93% of their mean size (0.22 eV without RPBE)", "signs": "agree"}, "in_rev-vdW-DF2": {"bonded": "N to 1 Si and 1 Ti", "bonds_to_the_slab_Å": {"N5–Si(s)": [1.81], "N5–Ti(s)": [2.38]}, "own_bonds_Å": {"C1–H2": 1.1, "C1–H3": 1.1, "C1–H4": 1.1, "C1–N5": 1.48, "N5–C6": 1.48, "C6–H7": 1.1, "C6–H8": 1.1, "C6–H9": 1.1}, "bader_charge_e": -0.75, "bader_charges_e": {"C1": 0.3, "H2": 0.01, "H3": 0.02, "H4": 0.02, "N5": -1.42, "C6": 0.3, "H7": 0.0, "H8": 0.02, "H9": 0.01}, "work_function_eV": {"clean": 4.68, "with_it": 4.23}, "d_band_centre_of_the_bonded_atoms_when_clean_eV": 1.13, "largest_move_of_a_slab_atom_Å": 0.26, "wavenumbers_cm-1": "84 127 164 233 245 258 281 399 508 893 1012 1074 1097 1123 1205 1383 1408 1418 1431 1436 1448 2901 2904 2965 2968 3009 3020", "poses_and_their_eV_above_it_on_the_structures_mesh": [["N to 1 Si and 1 Ti", 0.0], ["N to 1 Si and 1 Ti", 0.23], ["N to 1 Si and 1 Ti", 0.28], ["N to 1 Si", 0.29]], "structure_Å": "C1 0.00 0.00 2.11; H2 -0.50 -0.39 3.02; H3 0.53 -0.82 1.62; H4 0.73 0.77 2.41; N5 -1.00 0.60 1.20; C6 -1.86 1.52 1.97; H7 -2.32 0.98 2.82; H8 -2.66 1.93 1.34; H9 -1.25 2.35 2.36; Ti(s) -0.22 1.35 -0.92; Si(s) -1.79 -0.54 0.04"}, "run_times": ["a search for a fragment's poses with the learned potential PET-MAD (81 atoms): 474 s on 16 vCPUs (AMD EPYC).", "relaxations with a learned potential, and not DFT (81 atoms): 18 s on one shared H100.", "rev-vdW-DF2 relaxation of a slab, 5 runs (72 to 81 atoms): 25 to 191 s each on 16 vCPUs (AMD EPYC).", "rev-vdW-DF2 single point on a slab, with a search for lower electronic states, 3 runs (72 to 81 atoms): 15 to 283 s each on 16 vCPUs (AMD EPYC).", "r²SCAN+rVV10 single point on a slab, with a search for lower electronic states, 2 runs (72 to 81 atoms): 68 to 138 s each on 16 vCPUs (AMD EPYC).", "optB88-vdW single point on a slab, with a search for lower electronic states, 2 runs (72 to 81 atoms): 23 to 41 s each on 16 vCPUs (AMD EPYC).", "RPBE single point on a slab, with a search for lower electronic states, 2 runs (72 to 81 atoms): 30 to 31 s each on 16 vCPUs (AMD EPYC).", "rev-vdW-DF2 force constants of an adsorbate by finite differences in the DFT code, 2 runs (81 atoms): 398 to 444 s each on 16 vCPUs (AMD EPYC)."]}